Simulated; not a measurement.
{"formula": "MgSn5Br12", "space_group": "C2/m", "property": "Bader charges", "method": {"name": "r²SCAN+rVV10, with Bader's analysis of the density", "program": "our DFT code", "known_error": "In our tests on over 100 crystals, our DFT code's and VASP's mean charges of an element differed by 0.01 e in the median, and by about 0.3 e at most, in perchlorates, where our DFT code's match a calculation with all the electrons."}, "notes": ["Sites are numbered by element in the order of the structure's list, and are given only where an element's atoms differ by 0.05 e or more.", "A Bader charge is not an oxidation state: in a salt it's usually smaller, and in an alloy it also counts how the atoms share the space.", "Our own script averages the atoms' charges, and gives any maximum of the density on a bond between two like atoms of a non-metal or metalloid to those atoms.", "The values leave out spin–orbit coupling.", "The remaining notes are on the crystal's structure and ground state.", "The gap of a halide in r²SCAN+rVV10 is typically 25 to 35% too narrow, by our tests."], "structure": {"cell": {"a": 7.331, "b": 12.701, "c": 12.82, "beta": 100.99}, "sites": [["Mg", "2a", 0, 0, 0], ["Sn", "2d", 0, 0.5, 0.5], ["Sn", "4g", 0, 0.3333, 0], ["Sn", "4h", 0, 0.1677, 0.5], ["Br", "4i", 0.1201, 0, 0.367], ["Br", "4i", 0.2614, 0, 0.8771], ["Br", "8j", 0.1922, 0.151, 0.1232], ["Br", "8j", 0.1219, 0.3345, 0.3622]], "relaxed_in": "r²SCAN+rVV10", "starting_structure": "a calculated one from the Alexandria database"}, "values": {"mean_charges_e": {"Mg": 1.72, "Sn": 1.18, "Br": -0.63}, "charges_of_unlike_sites_e": {"Br1": -0.58, "Br2": -0.68, "Br3": -0.68, "Br4": -0.59}, "mean_basin_volumes_Å3": {"Mg": 6.1, "Sn": 23.5, "Br": 38.1}}, "ground_state": {"method": "r²SCAN+rVV10", "program": "our DFT code", "energy_above_hull_meV_per_atom": 50, "magnetic_order": "none"}, "run_times": {"this_property": ["Our DFT code, r²SCAN+rVV10 single point with Bader charges (18 atoms, 75 k-points): 17 s on 16 vCPUs (Intel Xeon)."]}}